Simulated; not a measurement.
{"formula": "RbTl3U2S6", "space_group": "C2/m", "property": "band gap", "method": {"name": "HSE06, without phonons or spin–orbit coupling", "program": "dft", "known_error": "We have no test on such magnets, and in our tests on four magnetic dioxides of actinides HSE06 missed the measured gap by 0.3 eV on average."}, "notes": ["Whether the gap is direct is judged in the zone of the magnetic cell, which is twice as large as the crystal's primitive cell and folds its bands.", "Spin–orbit coupling, which is left out, may narrow this gap.", "In our tests on 202 insulators with thallium, it took 0.15 eV off the gap in the median, and up to 1.0.", "HSE06 with spin–orbit coupling isn't set up here for magnets.", "The remaining notes are on the crystal's structure and ground state.", "A partly filled 5f shell has several states in r²SCAN, and a calculation can end in one that is up to 0.1 eV per atom above the lowest, with another gap and another ranking of the magnetic orders.", "The ground state's moments on uranium are the spins alone, without the orbital moments that spin–orbit coupling brings. The real moments on uranium, and their order, may be quite different, or they may vanish.", "r²SCAN puts the filled 5f levels of uranium too high and the empty ones too low, so the real gap may be much wider than r²SCAN's.", "The ground state's two gaps alone don't show whether spin–orbit coupling has inverted the bands.", "r²SCAN+rVV10 can choose the wrong magnetic order, or give one to a crystal that really has none."], "caution": "The crystal's structure or ground state is in some doubt; see the notes after the results.", "values": {"band_gap_eV": 1.93, "gap_type": "direct", "least_direct_gap_eV": 1.93, "band_gap_with_spin_orbit_eV": null}, "structure": {"cell": {"a": 19.134, "b": 4.164, "c": 8.764, "beta": 102.34}, "sites": [["Rb", "2a", 0, 0, 0], ["Tl", "2c", 0, 0, 0.5], ["Tl", "4i", 0.3426, 0, 0.1683], ["U", "4i", 0.3247, 0, 0.6656], ["S", "4i", 0.1785, 0, 0.5557], ["S", "4i", 0.1856, 0, 0.1349], ["S", "4i", 0.4591, 0, 0.7219]], "relaxed_in": "r²SCAN+rVV10", "starting_structure": "a calculated one from the Alexandria database"}, "ground_state": {"method": "r²SCAN+rVV10", "program": "dft", "energy_above_hull_meV_per_atom": 46, "band_gap_eV": 0.37, "band_gap_with_spin_orbit_eV": 0.26, "magnetic_order": "antiferromagnetic", "kind_of_order_is_decided_in_this_method": false}, "notes_on_the_results": {"notes": ["The remaining notes are on the crystal's structure and ground state.", "The magnetic order is undecided, since the lowest states are too close to rank with confidence."]}, "run_times": {"this_property": ["HSE06 single point with band energies, 2 runs (24 atoms, 15 k-points, bands at 7 k-points, spin-polarised): 22 to 23 min each on 32 vCPUs.", "PBEsol+U single point, 2 runs (24 atoms, 6 k-points, spin-polarised): 53 s to 1.8 min each on 4 vCPUs.", "PBEsol+U search for the lowest filling of the orbitals (24 atoms, 6 k-points, spin-polarised, light settings): 14 min on 4 vCPUs (Intel Xeon).", "Together these used 25 vCPU-hours."]}}